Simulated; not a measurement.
{"formula": "Nd2CdGe2", "space_group": "P4/mbm", "property": "surface energy and work function", "of": {"face": "(1 1 0)", "terminations": ["Nd, with 2 Cd at 0.74 Å beneath it as cut", "Ge, with Nd2Ge2 at 1.25 Å beneath it as cut"]}, "method": {"name": "r²SCAN on a slab", "program": "our DFT code", "known_error": "In our r²SCAN tests, work functions were 0.2 eV too low on average and up to 0.7 (37 faces of 16 crystals), and five elements' mean surface energies within 21% of measurement; compounds' are untested."}, "notes": ["The surface stress is rough: in our test on one face of a metal, it went from 0.8 to 1.9 N/m with the mesh and the thickness.", "The cut breaks 13.0 Nd–Ge (3.05 to 3.15 Å), 10.9 Nd–Nd (3.81 to 3.89 Å), 8.7 Cd–Ge (2.99 Å) and 8.7 Nd–Cd (3.50 Å) bonds per nm², for the two new faces together.", "The slab's two sides differ, so its energy and stress are their means, and any pair of numbers is in the order of the terminations.", "The slab is bare and stoichiometric. A learned potential (PET-OMat) chose its cut and starting positions, from which r²SCAN relaxed it, with its middle held. A reconstruction may have been missed, and no other thickness was tried.", "The remaining notes are on the crystal's structure and ground state.", "Nd is calculated as trivalent, with its 4f electrons held in the core, so their moment and levels are left out. Its PAW file is pslibrary's, regenerated with an added f projector that was set by agreement with VASP."], "structure": {"cell": {"a": 7.492, "c": 4.344}, "sites": [["Nd", "4g", 0.1799, 0.6799, 0], ["Cd", "2b", 0, 0, 0.5], ["Ge", "4h", 0.3815, 0.8815, 0.5]], "relaxed_in": "r²SCAN", "starting_structure": "a calculated one from the Materials Project", "slab": {"atoms": 30, "thickness_A": 15.9, "surface_cell": {"a": 4.34, "b": 10.6, "gamma": 90.0}}}, "values": {"mean_surface_energy_J_per_m2": 1.13, "work_function_eV": [3.16, 4.19], "mean_tensile_surface_stress_averaged_over_directions_N_per_m": 1.1, "outer_atoms_move_out_from_slab_middle_A": [{"Nd": -0.12}, {"Ge": -0.06}]}, "ground_state": {"method": "r²SCAN", "program": "our DFT code", "energy_above_hull_meV_per_atom": 0, "magnetic_order_without_4f_moments": "none"}, "notes_on_the_results": {"notes": ["Another cut of this face gives 1.14 J/m²."]}, "run_times": {"this_property": ["The learned potential PET-OMat, first guess at the structure, which DFT may not use (10 atoms): 7 s on 4 vCPUs (AMD EPYC).", "The learned potential PET-OMat, screening and relaxations of candidate slabs, 3 runs (at most 112 atoms): from 32 s (1 face) to 3.5 min (12 faces) on 16 vCPUs, summing to 4.9 min.", "Our DFT code, r²SCAN relaxation in a fixed cell, 5 runs (cell with vacuum): from 38 s (20 atoms, 45 k-points, 5 steps) to 1.8 min (30 atoms, 36 k-points, 5 steps) on 16 vCPUs, summing to 5.6 min.", "Our DFT code, r²SCAN single point, 9 runs: from 15 s (10 atoms, 936 k-points) to 74 s (20 atoms, 104 k-points, cell with vacuum) on 16 vCPUs, summing to 7.1 min.", "Together these used 4.7 vCPU-hours.", "These runs were for 5 cuts of its faces together."]}}